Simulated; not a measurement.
{"formula": "Y2PdCu3Ge4", "space_group": "P-4m2", "property": "electric field gradients and quadrupole couplings", "method": {"name": "r²SCAN", "program": "dft", "known_error": "In our tests on 74 crystals, 83 quadrupole couplings of various elements lay typically 10% from the measured ones, and within 25% four times in five, though small ones can be far off."}, "caution": "Some of these results are doubtful; see the notes after them.", "structure": {"cell": {"a": 4.136, "c": 10.03}, "sites": [["Y", "2g", 0, 0.5, 0.2514], ["Pd", "1a", 0, 0, 0], ["Cu", "1b", 0.5, 0.5, 0], ["Cu", "2g", 0, 0.5, 0.6298], ["Ge", "1c", 0.5, 0.5, 0.5], ["Ge", "1d", 0, 0, 0.5], ["Ge", "2g", 0, 0.5, 0.8633]], "relaxed_in": "r²SCAN", "starting_structure": "a calculated one from the Alexandria database"}, "values": {"sites": null}, "ground_state": {"method": "r²SCAN", "program": "dft", "energy_above_hull_meV_per_atom": 50, "magnetic_order": "none"}, "notes_on_the_results": {"notes": ["The gradients are for atoms at rest. Vzz is the tensor's principal value of largest size, in 10²¹ V/m², and η its asymmetry. C_Q is the size of eQVzz/h, for ⁶³Cu, which has spin 3/2 and Q = −220 mb (Stone, IAEA, INDC(NDS)-0833, 2021). A site's number counts its element's sites in the structure's order. None is given as a value, since a gradient at Cu didn't settle.", "At Cu1, Vzz = +0.078 along c and η = 0, so ⁶³Cu has C_Q = 0.415 MHz and its NQR line at 0.208 MHz. A coarser mesh of k-points changes it by 18%.", "The gradient at Cu2 didn't settle, since its Vzz of about −0.23 changes by 0.07 on a coarser mesh of k-points.", "By Löwdin's projections, Cu1's d orbitals hold 9.70 electrons, and dxy + dx²−y² − (dxz + dyz)/2 − dz² is +0.02, with z along the axis of Vzz. These counts move charge from anions to cations, so they compare only between sites with like neighbours, and to about 0.03 electron. A positive imbalance makes Vzz more positive, but uneven p orbitals, which aren't counted, often outweigh it.", "Vzz at other sites: Y +1.93, Pd −0.79, Ge1 −10.5, Ge2 −10.4, Ge3 −0.89.", "At another element's site that isn't called unsure, a coarser mesh of k-points may change the gradient by up to a quarter, or by 0.04 × 10²¹ V/m² where it is small."]}, "run_times": {"this_property": ["r²SCAN single point with electric field gradients, 2 runs (10 atoms): 14 s (1,152 k-points) and 30 s (2,312 k-points) on 16 vCPUs (AMD EPYC).", "r²SCAN single point (10 atoms, 576 k-points): 79 s on 4 vCPUs (Intel Xeon).", "Together these used 17 vCPU-minutes."]}}